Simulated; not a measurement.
{"formula": "AgBiTe2", "space_group": "R-3m", "property": "electron–phonon coupling and superconductivity", "method": {"name": "An attempt at harmonic phonons and their coupling to the electrons by linear response in PBEsol, with spin–orbit coupling, and then at the isotropic Eliashberg equations, with an assumed μ* of 0.13, the conventional value (arXiv:cond-mat/9604124), which we take at the phonons' root mean square energy", "program": "dft"}, "notes": ["The second relaxation and the linear response have no dispersion forces.", "The second relaxation has no spin–orbit coupling.", "It's in PBEsol since we don't run r²SCAN's linear response with spin–orbit coupling.", "The remaining notes are on the crystal's structure and ground state.", "r²SCAN+rVV10 puts Cu's and Ag's filled d levels too high, so such a compound's gap is typically 0.6 to 1.1 eV too narrow, and can close."], "caution": "Some of these results are doubtful; see the notes after them.", "values": {"electron_phonon_coupling_lambda": null, "superconducting_temperature_K": null}, "structure": {"cell": {"a": 4.382, "c": 20.952}, "sites": [["Ag", "3a", 0, 0, 0], ["Bi", "3b", 0, 0, 0.5], ["Te", "6c", 0, 0, 0.2559]], "relaxed_in": "r²SCAN+rVV10", "starting_structure": "a calculated one from the Materials Project"}, "ground_state": {"method": "r²SCAN+rVV10", "program": "dft", "energy_above_hull_meV_per_atom": 13, "magnetic_order": "none"}, "notes_on_the_results": {"notes": ["No value is given. Its phonons are real at the calculated wavevectors but come out imaginary between them, as they do in a crystal that is nearly unstable, or on a mesh that is too coarse. There were 4 runs, in which the phonons' mesh, the k-points and the Fermi surface's mesh stood for supercells of the following widths. At 12, 37 and 97 Å, some phonons came out imaginary between the calculated wavevectors, and λ was 0.31. At 14, 29 and 115 Å, some phonons came out imaginary between the calculated wavevectors, and λ was 0.45. At 17, 34 and 102 Å, a calculated phonon was imaginary, at 1.6i meV. At 19, 38 and 113 Å, some phonons came out imaginary between the calculated wavevectors, and λ was 0.49. No larger mesh was tried, by our limits on a calculation's memory and time.", "The run for the linear response has 5.8 times as many states at the Fermi level as the ground state's, so its coupling could be that of another state. Relaxed again, its volume is 3.0% smaller. The run's numbers follow all the same. They may be far off.", "The DFT code relaxed the crystal again in PBEsol, where its volume is 3.0% smaller. Linear response gave its harmonic phonons and their coupling to the electrons, with spin–orbit coupling, on a mesh that stands for a supercell 19 Å wide. The electrons' smearing of 0.4 eV, with which the phonons were calculated, can hide a weak charge-density wave. For the sums over the Fermi surface, the phonons and their coupling were interpolated onto a much denser mesh.", "Coupling: λ = 0.49, with 0.21 states per eV per atom at PBEsol's Fermi level. The phonons that couple have a logarithmic mean of 6.1 meV and a root mean square of 7.2 meV, so λ⟨ω²⟩ = 26 meV². That product goes inversely as the mass of the atoms that move, so it weighs light atoms most, and compares the strength of scattering only between crystals of like masses. The highest phonon is 16.0 meV.", "Phonons under 5.7 meV give half of λ. By wavevector, the 25% of the zone that couples most strongly gives half. The three lowest of the 12 branches give 60%. By the atoms that move, Ag gives 0.09, Bi gives 0.16 and Te gives 0.24.", "Transition: the isotropic Eliashberg equations give 0.43 K with an assumed repulsion of μ* = 0.13 at the phonons' root mean square energy, 0.75 K with 0.10 and 0.22 K with 0.16. McMillan's formula gives 0.49 K, and Allen and Dynes's 0.50 K.", "The anisotropic equations, which let the gap vary over the Fermi surface as it can in a clean crystal, and follow the density of states away from the Fermi level, give 0.44 K. At a quarter of that temperature, the middle 90% of the states at the Fermi level have gaps of 0.053 to 0.080 meV, a spread of 43% of their mean. With a transition under 1 K, that spread is unsure, and isn't among the values.", "The coupling makes the electrons 1 + λ = 1.49 times as heavy, and with that their heat capacity over the temperature is γ = 2.91 mJ/(mol K²) per formula unit. The bands alone give a plasma energy of E = 2.2 eV and a Fermi speed of v = 0.50 × 10⁶ m/s, in the mean over directions. Without defects, the London penetration depth is then ħc√(1 + λ)/E = 110 nm. Mitrović's fit gives a superconducting gap of Δ = 0.0655 meV for the isotropic transition, and so a coherence length of ħv/(πΔ(1 + λ)) = 1070 nm.", "With an eighth of the points on the mesh for the Fermi surface, λ comes out 1% lower, and the transition within 0.1 K. The full mesh's density of states is within 3% of the converged one. These numbers are from the run at 19, 38 and 113 Å. The usual correction of the interpolated phonons, from a finer mesh of k-points, couldn't be had, so they are interpolated plainly, which can put λ a fifth or more off.", "The remaining notes are on the crystal's structure and ground state.", "Learned potentials relaxed some other structures of this formula and put them higher, and DFT didn't calculate them, so one may still be lower."], "on_the_method": {"known_error": "In our tests on 11 heavy superconductors it gave 0.4 to 3.4 times the measured transition temperatures, and typically 0.8 times. Those runs had passed the checks that this one failed."}}, "run_times": {"this_property": ["PBEsol single point (4 atoms, 108 k-points): 4 s on 4 vCPUs (AMD EPYC).", "PBEsol relaxation, 2 runs (4 atoms): 7 s (196 k-points, 5 steps) and 8 s (392 k-points, 4 steps) on 4 vCPUs (AMD EPYC).", "PBEsol relaxation (4 atoms, 2,048 k-points, 4 steps): 10 s on 16 vCPUs (AMD EPYC).", "PBEsol+SOC DFPT electron–phonon coupling with its ground state, Boltzmann resistivity and Eliashberg equations, 3 runs (4 atoms): from 16 min (432 k-points, 16-point q-mesh, 8,192-point fine k- and q-mesh) to 1.8 h (200 k-points, 25-point q-mesh, 12,800-point fine k- and q-mesh) on 60 vCPUs (Intel Xeon), summing to 2.6 h.", "PBEsol+SOC DFPT electron–phonon coupling with its ground state, Boltzmann resistivity and Eliashberg equations, completed despite an imaginary phonon (4 atoms, 256 k-points, 32-point q-mesh, 6,912-point fine k- and q-mesh): 34 min on 60 vCPUs (Intel Xeon).", "Together these used 188 vCPU-hours."]}}